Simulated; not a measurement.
{"formula": "IrAg2Ga8", "space_group": "C2/m", "property": "relaxed structure and formation energy", "method": {"name": "r²SCAN", "program": "dft", "known_error": "On alloys and other crystals with few anions or none in our tests, it missed measured formation enthalpies by 0.05 eV per atom and volumes by 1.5% on average. Its competing phases and elements may have used any of our builds. Put on one zero, their energies agreed within 0.13 meV per atom in nine of ten, but about one magnetic run in fifty ended in another state."}, "notes": ["A learned potential took the relaxation's first steps, and DFT finished it. No distortion of lower symmetry was looked for, except any that an order of spins or orbitals brings, so the crystal may be unstable against one.", "The values with spin–orbit coupling rest on a further run, with no atom moved. All the others leave it out.", "The hull is built from a list of measured and predicted phases of these elements, in the same method. Most of those were relaxed by a learned potential and then loosely by DFT, which in a few left the potential's cell as it was.", "In our tests the cohesive energies of 22 transition metals missed by 0.4 eV per atom on average, and a compound carries its elements' errors in proportion.", "The states at the Fermi level are averaged over about 0.1 eV.", "A label such as Ga1 counts that element's sites, in the structure's order.", "The formation energy is relative to fcc Ir, fcc Ag and α-Ga.", "Our list of phases has no other structure of this formula, so none was compared."], "structure": {"cell": {"a": 17.232, "b": 4.267, "c": 5.324, "beta": 95.64}, "sites": [["Ir", "2a", 0, 0, 0], ["Ag", "4i", 0.3141, 0, 0.4454], ["Ga", "4i", 0.1117, 0, 0.3308], ["Ga", "4i", 0.1298, 0, 0.8187], ["Ga", "4i", 0.2905, 0, 0.9232], ["Ga", "4i", 0.4931, 0, 0.2609]], "relaxed_in": "r²SCAN", "before_relaxation": {"source": "a calculated one from the Alexandria database", "space_group": "C2/m", "cell": {"a": 17.194, "b": 4.353, "c": 5.402, "beta": 96.14}, "sites": [["Ir", "2a", 0, 0, 0], ["Ag", "4i", 0.3108, 0, 0.44], ["Ga", "4i", 0.116, 0, 0.3268], ["Ga", "4i", 0.1295, 0, 0.8154], ["Ga", "4i", 0.2915, 0, 0.923], ["Ga", "4i", 0.4929, 0, 0.2597]]}}, "values": {"formation_energy_eV_per_atom": -0.1, "energy_above_hull_meV_per_atom": 64, "cohesive_energy_eV_per_atom": 3.33, "band_gap_eV": 0.0, "states_at_fermi_level_per_eV_per_atom": 0.24, "unenhanced_sommerfeld_coefficient_mJ_per_K2_per_mol_of_atoms": 0.56, "density_g_per_cm3": 8.23, "volume_Å3_per_atom": 17.7, "magnetic_order": "none", "formation_energy_with_spin_orbit_eV_per_atom": -0.097, "band_gap_with_spin_orbit_eV": 0.0, "states_at_fermi_level_with_spin_orbit_per_eV_per_atom": 0.24, "dimensions_of_bonding": 3, "is_polar": false, "nearest_neighbours_Å": {"Ir–Ga": 2.48, "Ga–Ga": 2.53, "Ag–Ga": 2.62}, "neighbours": {"Ir": "8 Ga (2 at 2.48, 2 at 2.52 and 4 at 2.55 Å) [cube]", "Ag": "9 Ga (6 at 2.62 to 2.78 and 3 at 3.31 to 3.33 Å) and 2 Ag at 3.17 Å", "Ga1": "1 Ir at 2.48 Å, 6 Ga at 2.59 to 3.11 Å and 2 Ag at 2.70 Å", "Ga2": "1 Ir at 2.52 Å, 7 Ga at 2.59 to 3.01 Å and 2 Ag at 2.78 Å", "Ga3": "2 Ag at 2.62 and 2.77 Å and 7 Ga at 2.72 to 3.11 Å", "Ga4": "6 Ga at 2.53 to 3.01 Å, 2 Ir at 2.55 Å and 1 Ag at 3.33 Å"}, "lowest_mixture_of_other_formulas": [{"formula": "Ir3Ga16", "space_group": "Ccce", "share_of_atoms": 0.576, "formation_energy_eV_per_atom": -0.278, "structure_is_by_analogy": true}, {"formula": "Ag3Ga", "space_group": "R3", "share_of_atoms": 0.242, "formation_energy_eV_per_atom": -0.014, "structure_is_by_analogy": true}, {"formula": "Ga", "share_of_atoms": 0.182}], "energy_above_that_mixture_meV_per_atom": 64}, "notes_on_the_results": {"notes": ["No moments survive from a start with parallel spins."]}, "run_times": {"relaxation_and_ground_state": ["The learned potential PET-MAD, first guess at the structure, which DFT may not use (11 atoms): 18 s on 4 vCPUs (Intel Xeon).", "r²SCAN single point, 2 runs (11 atoms): 16 s (196 k-points, light settings) and 17 s (48 k-points, spin-polarised) on 4 vCPUs (Intel Xeon).", "r²SCAN single point, 2 runs (11 atoms): 10 s (480 k-points) and 11 s (196 k-points, spin-polarised, light settings) on 16 vCPUs (AMD EPYC).", "r²SCAN relaxation, 2 runs (11 atoms): 14 s (216 k-points, 8 steps) and 31 s (480 k-points, 6 steps) on 16 vCPUs.", "r²SCAN single point with band energies (11 atoms, 240 k-points, bands at 311 k-points): 38 s on 16 vCPUs (Intel Xeon).", "r²SCAN single point with density of states (11 atoms, 120 k-points, 960-point k-mesh for the density of states): 15 s on 16 vCPUs (Intel Xeon).", "r²SCAN+SOC single point with density of states (11 atoms, 120 k-points, 960-point k-mesh for the density of states): 50 s on 16 vCPUs (AMD EPYC).", "Together these used 48 vCPU-minutes."]}}